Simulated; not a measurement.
{"formula": "Sr2ZnWO6", "space_group": "Fm-3m", "property": "elastic stiffness", "method": {"name": "r²SCAN, from the stresses under strains of about 1% with the atoms relaxed, at 0 K", "program": "dft", "known_error": "In our tests of r²SCAN on semiconductors and insulators without moments, the bulk modulus was typically 6% from the measured one (167 crystals), and the shear modulus 4%, mostly too high (57)."}, "notes": ["The constants are the independent ones, in Voigt's notation.", "The first three moduli are a polycrystal's, as Hill's means of Reuss's and Voigt's bounds, and they give the sound speeds and the Debye temperature. The hydrostatic bulk modulus is a single crystal's, in the limit of zero pressure. The minimum conductivity is Cahill's estimate of what vibrations alone would carry in the same solid fully disordered, at high temperature, and isn't the crystal's.", "An elastically stable crystal can still have unstable vibrations.", "The values leave out spin–orbit coupling.", "The remaining notes are on the crystal's structure and ground state.", "A real form can lie above another if it is made at high pressure or temperature. DFT can also misrank two forms, as r²SCAN puts rutile above anatase, and hcp Co above bcc.", "In a wide-gap oxide of Ti, V, Nb, Ta, Mo or W, the gap in r²SCAN is typically 0 to 15% below the measured edge of absorption, by our tests.", "With spin–orbit coupling a gap in r²SCAN is usually too narrow, so it needn't be nearer the real one than the gap without."], "structure": {"cell": {"a": 7.944}, "sites": [["Sr", "8c", 0.25, 0.25, 0.25], ["Zn", "4a", 0, 0, 0], ["W", "4b", 0.5, 0.5, 0.5], ["O", "24e", 0.2594, 0, 0]], "relaxed_in": "r²SCAN", "starting_structure": "a calculated one from the Materials Project"}, "values": {"bulk_modulus_GPa": 154, "shear_modulus_GPa": 73.5, "young_modulus_GPa": 190, "poisson_ratio": 0.29, "elastically_stable": true, "elastic_constants_GPa": {"C11": 235, "C12": 113, "C44": 83.1}, "density_g_per_cm3": 6.9, "hydrostatic_bulk_modulus_GPa": 154, "bulk_modulus_bounds_GPa": [154, 154], "shear_modulus_bounds_GPa": [72.7, 74.3], "universal_anisotropy_index": 0.11, "bulk_over_shear_modulus": 2.09, "young_moduli_along_x_y_z_GPa": [162, 162, 162], "linear_compressibilities_along_x_y_z_per_TPa": [2.17, 2.17, 2.17], "longitudinal_sound_speed_km_per_s": 6.04, "transverse_sound_speed_km_per_s": 3.27, "mean_sound_speed_km_per_s": 3.64, "debye_temperature_K": 467, "minimum_lattice_thermal_conductivity_W_per_m_K": 1.3}, "ground_state": {"method": "r²SCAN", "program": "dft", "energy_above_hull_meV_per_atom": 12, "magnetic_order": "none"}, "notes_on_the_results": {"notes": ["The remaining notes are on the crystal's structure and ground state.", "The crystal lies 12 meV per atom above another structure of this formula, a measured one (COD 1563083) in space group P2_1/c."]}, "run_times": {"this_property": ["r²SCAN relaxation in a fixed cell for the elastic constants, 2 runs (10 atoms, 5×5×5 k-mesh, 4 steps): 14 to 15 s each on 4 vCPUs (AMD EPYC)."]}}